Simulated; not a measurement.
{"series": "Permittivity and gap: perovskite SrMO₃ with 2 Nd for Sr and 1 Sr vacancy in 8 formula units, in the lowest arrangement found, stress-free", "what_changes": "M", "about": "These values are gathered from the members' own records, and the series may have further members that aren't given here. A pair of members is compared in the methods that have both. The methods disagree on it if two put it in opposite orders, each by more than any stated margin, and it's otherwise too close to tell if one is within that margin. Signs are counted likewise. A percentage is null where the mean size is within the margin. Agreement between methods doesn't show that they're right.", "quantities": [{"quantity": "1000 over the mean static permittivity", "methods_and_checks": ["DFT in VASP at 0 K, in small ordered cells, from structures that the learned potential PET-MAD proposed. Each functional has its own relaxations. A ferroelectric cell's permittivity is that of one frozen domain. So a dopant or strain that makes it more polar can lower it here, and yet raise it at room temperature, by bringing the Curie point nearer. No such permittivity has a check against measurements. Of the checks against measurements that bear on such cells, r²SCAN+rVV10 passed 2 and missed 1, as the members' records say. It missed the check of changes with doping and alloying. A doped cell is one arrangement in one shape of cell, either of which can decide the sign of a change."], "members": [{"member": "Hf", "note": "As the cell repeats, its added Nd atoms form endless rows of sites under 4 Å apart. By formal charges, its ions' shifts give a polarisation in µC/cm² of 8.6 in r²SCAN+rVV10, 9.5 in PBEsol and 9.6 in the LDA.", "r²SCAN+rVV10": 41.5, "PBEsol": 39.0, "LDA": 41.4}, {"member": "Zr", "note": "As the cell repeats, its added Nd atoms form endless rows of sites under 4 Å apart. By formal charges, its ions' shifts give a polarisation in µC/cm² of 9.9 in r²SCAN+rVV10, 10.7 in PBEsol and 10.7 in the LDA. Its own record lists a doubt.", "r²SCAN+rVV10": 34.4, "PBEsol": 32.4, "LDA": 36.0}], "agreement": {"margin": 0.5, "all methods": {"on_each_member's_sign": {"agree": 2, "disagree": 0}, "on_each_pair's_order": {"agree": 1, "disagree": 0}}, "PBEsol against r²SCAN+rVV10": {"on_each_member's_sign": {"agree": 2, "disagree": 0}, "on_each_pair's_order": {"agree": 1, "disagree": 0}, "mean_difference": -2.25, "mean_absolute_difference_as_percent_of_the_mean_size": 5.9, "mean_absolute_difference_in_changes_between_members_as_percent_of_their_mean_size": 7.0}, "LDA against r²SCAN+rVV10": {"on_each_member's_sign": {"agree": 2, "disagree": 0}, "on_each_pair's_order": {"agree": 1, "disagree": 0}, "mean_difference": 0.75, "mean_absolute_difference_as_percent_of_the_mean_size": 2.2, "mean_absolute_difference_in_changes_between_members_as_percent_of_their_mean_size": 23.9}}}, {"quantity": "the permittivity between fields of ±1 MV/cm along the most polarisable axis", "methods_and_checks": ["DFT in VASP at 0 K, in small ordered cells, from structures that the learned potential PET-MAD proposed. Each functional has its own relaxations. For such cells it has no check against measurements. A doped cell is one arrangement in one shape of cell, either of which can decide the sign of a change."], "members": [{"member": "Hf", "note": "As the cell repeats, its added Nd atoms form endless rows of sites under 4 Å apart.", "r²SCAN+rVV10": 26.6, "PBEsol": 28.1, "LDA": 26.3}, {"member": "Zr", "note": "As the cell repeats, its added Nd atoms form endless rows of sites under 4 Å apart. Its own record lists a doubt.", "r²SCAN+rVV10": 31.6, "PBEsol": 33.6, "LDA": 30.0}], "agreement": {"margin": 0.9, "all methods": {"on_each_member's_sign": {"agree": 2, "disagree": 0}, "on_each_pair's_order": {"agree": 1, "disagree": 0}}, "PBEsol against r²SCAN+rVV10": {"on_each_member's_sign": {"agree": 2, "disagree": 0}, "on_each_pair's_order": {"agree": 1, "disagree": 0}, "mean_difference": 1.75, "mean_absolute_difference_as_percent_of_the_mean_size": 6.0, "mean_absolute_difference_in_changes_between_members_as_percent_of_their_mean_size": 10.0}, "LDA against r²SCAN+rVV10": {"on_each_member's_sign": {"agree": 2, "disagree": 0}, "on_each_pair's_order": {"agree": 1, "disagree": 0}, "mean_difference": -0.95, "mean_absolute_difference_as_percent_of_the_mean_size": 3.3, "mean_absolute_difference_in_changes_between_members_as_percent_of_their_mean_size": 26.0}}}, {"quantity": "the gap, in eV", "methods_and_checks": ["DFT in VASP at 0 K, in small ordered cells, from structures that the learned potential PET-MAD proposed. Each functional has its own relaxations, but for the hybrids and any G₀W₀, which are on the r²SCAN+rVV10 structures. Of the checks against measurements that bear on such cells, HSE06 passed 1 and missed none, as the members' records say. A doped cell is one arrangement in one shape of cell, either of which can decide the sign of a change."], "members": [{"member": "Hf", "note": "As the cell repeats, its added Nd atoms form endless rows of sites under 4 Å apart.", "r²SCAN+rVV10": 4.8, "PBEsol": 4.21, "LDA": 4.19, "HSE06": 5.88, "dielectric-dependent hybrid": 6.4}, {"member": "Zr", "note": "As the cell repeats, its added Nd atoms form endless rows of sites under 4 Å apart. Its own record lists a doubt.", "r²SCAN+rVV10": 4.34, "PBEsol": 3.79, "LDA": 3.81, "HSE06": 5.42, "dielectric-dependent hybrid": 5.82}], "agreement": {"margin": 0.02, "all methods": {"on_each_member's_sign": {"agree": 2, "disagree": 0}, "on_each_pair's_order": {"agree": 1, "disagree": 0}}, "PBEsol against r²SCAN+rVV10": {"on_each_member's_sign": {"agree": 2, "disagree": 0}, "on_each_pair's_order": {"agree": 1, "disagree": 0}, "mean_difference": -0.57, "mean_absolute_difference_as_percent_of_the_mean_size": 12.5, "mean_absolute_difference_in_changes_between_members_as_percent_of_their_mean_size": 8.7}, "LDA against r²SCAN+rVV10": {"on_each_member's_sign": {"agree": 2, "disagree": 0}, "on_each_pair's_order": {"agree": 1, "disagree": 0}, "mean_difference": -0.57, "mean_absolute_difference_as_percent_of_the_mean_size": 12.5, "mean_absolute_difference_in_changes_between_members_as_percent_of_their_mean_size": 17.4}, "HSE06 against r²SCAN+rVV10": {"on_each_member's_sign": {"agree": 2, "disagree": 0}, "on_each_pair's_order": {"agree": 1, "disagree": 0}, "mean_difference": 1.08, "mean_absolute_difference_as_percent_of_the_mean_size": 23.6, "mean_absolute_difference_in_changes_between_members_as_percent_of_their_mean_size": 0.0}, "dielectric-dependent hybrid against r²SCAN+rVV10": {"on_each_member's_sign": {"agree": 2, "disagree": 0}, "on_each_pair's_order": {"agree": 1, "disagree": 0}, "mean_difference": 1.54, "mean_absolute_difference_as_percent_of_the_mean_size": 33.7, "mean_absolute_difference_in_changes_between_members_as_percent_of_their_mean_size": 26.1}}}]}